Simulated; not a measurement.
{"formula": "LaMg9Ga3", "space_group": "C2/m", "property": "plasma frequency and Fermi velocity", "method": {"name": "r²SCAN", "program": "The DFT code and BoltzTraP2 26.3.1", "known_error": "In our tests on 28 metals, its plasma frequencies missed the measured ones by 13% in the median and were mostly too high, most of all in the magnets Fe and FeSn, at 1.7 and 2.6 times the measured."}, "notes": ["BoltzTraP2 interpolated the bands from 4599 irreducible k-points. The sums over the Fermi surface are at 300 K, without spin–orbit coupling. The plasma frequency is Drude's, unscreened. All electrons are taken to have one mean free path λ, which isn't calculated. Correlations that make electrons heavier are left out."], "values": {"plasma_frequency_eV": 4.35, "rms_fermi_velocity_1e5_m_per_s": 6.58, "resistivity_times_mean_free_path_1e-16_ohm_m2": 18.5, "lowest_plasma_frequency_eV": 3.45, "highest_plasma_frequency_eV": 5.53, "resistivity_times_mean_free_path_along_best_axis_1e-16_ohm_m2": 12.4, "resistivity_times_mean_free_path_along_worst_axis_1e-16_ohm_m2": 26.5}, "structure": {"cell": {"a": 5.707, "b": 13.971, "c": 7.583, "beta": 111.76}, "sites": [["La", "2a", 0, 0, 0], ["Mg", "2c", 0, 0, 0.5], ["Mg", "8j", 0.1027, 0.39, 0.2125], ["Mg", "8j", 0.1741, 0.1778, 0.3465], ["Ga", "2d", 0, 0.5, 0.5], ["Ga", "4e", 0.25, 0.25, 0]], "relaxed_in": "r²SCAN", "starting_structure": "a calculated one from the Alexandria database"}, "ground_state": {"method": "r²SCAN", "program": "dft", "energy_above_hull_meV_per_atom": 52, "magnetic_order": "none"}, "notes_on_the_results": {"notes": ["The plasma frequency is 5.53 eV at 6° from a, 3.77 at 6° from the normal to the ab plane and 3.45 along b, with a root mean square of 4.35. On their own k-mesh, these sums have 0.36 states per eV and atom at the Fermi level.", "The resistivity times λ is 12.4 × 10⁻¹⁶ Ω m² at 6° from a, 22.7 at 6° from the normal to the ab plane and 26.5 along b, with a harmonic mean of 18.5."]}, "run_times": {"this_property": ["r²SCAN single point with band energies, 10 runs (13 atoms, 192 k-points): from 13 s (bands at 97 k-points) to 65 s (bands at 2,300 k-points) on 16 vCPUs (AMD EPYC), summing to 5.3 min.", "BoltzTraP2, band interpolation and Boltzmann transport, 4 runs (13 atoms): from 3 s (5 bands, 97 irreducible k-points) to 16 s (6 bands, 1,646 irreducible k-points) on 4 vCPUs (AMD EPYC), summing to 30 s.", "BoltzTraP2, band interpolation and Boltzmann transport (13 atoms, 6 bands, 4,599 irreducible k-points): 92 s on 32 vCPUs (AMD EPYC).", "Together these used 2.3 vCPU-hours."]}}